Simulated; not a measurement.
{"formula": "Mg4Zn3Ga4", "space_group": "P2/m", "property": "optical response and colour of a metal", "method": {"name": "r²SCAN", "program": "dft", "known_error": "In our tests on 21 metals, its reflectance near 633 nm missed the measured one by 4 percentage points in the median, but by 19 to 28 in copper, TiN and AuAl₂, and in an earlier test by 38 in VN."}, "notes": ["The spectrum is that of independent particles, without local fields or spin–orbit coupling. The free electrons' damping isn't calculated, but taken as 0.1 eV. The transitions between bands are smeared by 0.1 eV, and their lifetimes, which would smooth peaks and dips, are left out.", "A reflectance is a flat surface's at normal incidence, and the colour is that of its mirror reflection in daylight. They and ε are means over polarisations. The film is free-standing and has that mean ε, and the sunlight is AM1.5G. The sphere is far smaller than the wavelength, and a value for a range is a mean over photon energy. The dip is the lowest clear local minimum from 390 to 750 nm, and its place is only rough.", "The lowest plasmon is taken as the first energy at which ε₁ rises through zero with an ε₂ under 2, or under 5 if that zero is sharp. The strongest peak of energy loss can lie far higher. Over 8 eV ε₁ often grazes zero, so the plasmon can be many eV wide, and another zero could have counted. Its energy hasn't been tested against measurement."], "values": {"unscreened_plasma_energy_of_free_electrons_eV": 7.58, "least_unscreened_plasma_energy_over_polarisations_eV": 5.72, "polarisation_of_plasmon_and_onset": "in the direction in which the crystal conducts best", "lowest_plasmon_eV": 12.83, "interband_onset_eV": null, "reflectance_percent": {"450 nm": 74, "550 nm": 80, "633 nm": 76, "650 nm": 75}, "permittivity_at_633_nm": {"ε1": -12, "ε2": 29}, "dip_in_reflectance": {"wavelength_nm": 660, "reflectance_percent": 75}, "interband_ε2": {"0.5 eV": 83, "0.75 eV": 50, "1 eV": 37, "1.25 eV": 31, "1.5 eV": 35, "2 eV": 30, "3 eV": 12, "5 eV": 2.8}, "plasmonic_quality_−ε1/ε2_at_633_nm": 0.44, "colour_CIELAB": {"L*": 91, "a*": -2, "b*": 4, "C*": 4}, "sunlight_absorbed_by_an_opaque_piece_percent": 20, "daylight_through_a_10_nm_film_percent": 12, "width_of_hyperbolic_range_eV": 0.0, "absorption_of_a_small_sphere_in_water_um2_per_um3": {"400 to 700 nm": 9.2, "700 to 1350 nm": 2.1}, "mean_interband_ε2_from_800_to_2500_nm": 43}, "structure": {"cell": {"a": 4.269, "b": 3.263, "c": 14.185, "beta": 98.45}, "sites": [["Mg", "2m", 0.1805, 0, 0.3611], ["Mg", "2m", 0.4465, 0, 0.8943], ["Zn", "1b", 0, 0.5, 0], ["Zn", "2n", 0.3622, 0.5, 0.7239], ["Ga", "2n", 0.092, 0.5, 0.1828], ["Ga", "2n", 0.2733, 0.5, 0.5472]], "relaxed_in": "r²SCAN", "starting_structure": "a calculated one from the Alexandria database"}, "ground_state": {"method": "r²SCAN", "program": "dft", "energy_above_hull_meV_per_atom": 69, "magnetic_order": "none"}, "notes_on_the_results": {"notes": ["The free electrons' plasma energy is 7.58 eV (9.6 along b, 7.0 along a and 5.7 perpendicular to the ab plane). The plasmon is given for light polarised in the direction in which the crystal conducts best. With the transitions between bands, the lowest plasmon lies at 12.83 eV, where that polarisation's ε₁ rises through zero and ε₂, with the free electrons' part, is 0.31.", "For light polarised in the direction in which the crystal conducts best, the ε₂ of the transitions between bands is already over 1 at 0.3 eV, the lowest energy that is looked at, so no onset is given. A clear window, in which it stays under 1 just above the plasmon, is looked for only where the plasmon lies under 5 eV.", "At 633 nm, by axis, ε is −24 + 3.7i along b, −22 + 45i perpendicular to the ab plane and 8.8 + 38i along a. Depending on the polarisation, the reflectance runs from 61 to 94%, a contrast of 34 points by the unrounded values.", "The absorption of a small sphere of it in water has no strong, clear peak between 0.5 and 5 eV, but rises to 71 μm² per μm³ by 5 eV. The sphere's plasmon needs ε₁ near −3.5 and a small ε₂.", "From 1.84 eV to 2.05 eV, ε₁ is negative for one polarisation and positive for another, and that is the widest of several such stretches. But to count as hyperbolic it has to be larger in size than ε₂ in both, and no such range is 0.05 eV wide. Within that stretch it comes nearest at 1.96 eV, where ε is −24 + 3.7i along b and 8.9 + 38i along a.", "The remaining notes are on the crystal's structure and ground state.", "The crystal's structure is within 0.1 Å of space group Cmmm.", "The crystal's relaxation began in space group P-1 with 11 atoms in the primitive cell, and ended within 0.03 Å of the higher symmetry of space group P2/m."]}, "run_times": {"this_property": ["r²SCAN single point with independent-particle optics (11 atoms, 336 k-points, 84-point k-mesh for the optics, 127 bands, k·p interpolation between the k-points): 79 s on 16 vCPUs (AMD EPYC)."]}}